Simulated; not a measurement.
{"material": "Hf0.5Zr0.5O2 with Si on 6.25% of the cation sites, as a (111) film at +2% biaxial strain", "series": ["Hf0.5Zr0.5O2 with 2 Si on cation sites, in a cell of 32 formula units, as a (111) film: the strain changes", "Fluorite oxides with 2 Si on cation sites, in a cell of 32 formula units, as a (111) film at +2% strain: the host changes", "Hf0.5Zr0.5O2 with 2 X on cation sites, in a cell of 32 formula units, as a (111) film at +2% strain: the element X changes", "Hf0.5Zr0.5O2 with n Si on cation sites, in a cell of 32 formula units, as a (111) film at +2% strain: the number n changes"], "method": "Plane-wave PAW DFT in our DFT code, with static nuclei, in a neutral periodic cell of 32 formula units, Hf15Zr15Si2O64. Structures were searched with the learned potential PET-MAD, which also proposed the steps, and relaxed on r²SCAN+rVV10's forces at the k-point (¼, ¼, ¼). Values in r²SCAN, PBEsol and LDA are each relaxed again in that functional, on its own lattice, and HSE06's are single points on the r²SCAN+rVV10 structures. Energies, gaps and charges are taken on four k-points that include Γ, after a search for lower electronic states, which also tries spin in the main method, and in the others if the gap is narrow. A gap is between the last filled and the first empty level there, a defect's included. The smooth cutoff is centred at 570 eV, or 510 eV in HSE06. The film is a bulk cell with no surfaces, whose plane is held at this strain from the same composition's stress-free polar phase (positive is tensile). It can stretch and shear out of that plane. The polar phase's long axis is a, its polar and spacer layers alternate along b, and its polar axis is c. Space groups are those of the pure oxides. Each phase was tested for a plateau by relaxing its atoms further, towards 0.001 eV/Å, and then its cell if they moved, and any fall of over 0.5 meV per formula unit was kept. The cations are in one fixed quasi-random arrangement. Coordinations are Hoppe's effective ones, with their weighted bond lengths. The search for the tetragonal phase leans against forms in which Hf and Zr lose their eighth bond, and of two searches for a sevenfold phase, one that keeps it whole is preferred to one that half collapses. Each rival phase is clamped to the same plane, in the lowest of the orientations that fit it best. The polar phase has the film's named orientation, and is listed again in its own lowest one, which is the fair match for its rivals. Lattices are in the first one's axes. The orientations that are tried follow the pure phase's shape and symmetry, so with dopants or vacancies an untried one can lie lower. The other methods keep the main one's orientations, which needn't be their lowest, as the functionals differ in how far they favour a denser one. A phase that wasn't found may last in an orientation that fits less well. Two cells' levels are lined up by the mean electrostatic potential at their O atoms. There is no vibrational, surface or interface energy.", "known_errors": ["The checks against measurements give mean differences, for r²SCAN+rVV10 unless another method is named. Our marks were set beforehand. A value's is in brackets, and changes between compositions or stresses have to be within 50% of their size, with 80% going the right way.", "The polar phase's lattice constants, against measured ones of HfO2 with Ce, Y or Zr and of ZrO2: 0.6% off on 16 values (mark 1%). This met our marks.", "The HSE06 gap, against a film of Hf0.5Zr0.5O2: 6% too high on 1 value (mark 10%). This met our marks.", "The tetragonal phase's energy over the monoclinic's at 0 K, against the heats of that change in hot HfO2 and ZrO2: 28% too high on 2 values (mark 30%); the change is 98% off. This missed our marks.", "Whether the dopants with which one lab found a high remanent polarisation (Y, La, Sr, Ba, Nd, Sm and Er) favour polar over monoclinic HfO2, at 6.25%, more than those with a low one (Al, Ga, In, Mg, Co and Ni): 42 of 42 pairs go the right way. This met our marks. The order within either group wasn't tested.", "Which way HfO2's phases move with more Y, Sr, Ba, Mg or Ce, against experiment: 5 of 6 go the right way. This met our marks. The wrong one is Mg's.", "Other dopants weren't checked, nor the effects of vacancies or strain.", "VASP's r²SCAN+rVV10 differs by 6% on 23 energies (of 36 meV per formula unit on average).", "In undoped crystals, on 33 energies (of 47 meV per formula unit on average), the differences from the RPA are 6% for r²SCAN+rVV10, 33% for r²SCAN, 13% for PBEsol, 35% for LDA and 50% for HSE06.", "A doped cell's stress-free phases are searched twice, the second time harder. So a lower form may remain.", "Another quasi-random arrangement of the dopants changed 84 energies between phases by 24% on average, and 28 meV per formula unit at most."], "doubts": ["Some of these results are doubtful; see the notes after them."], "energy_over_the_monoclinic_phase_meV_per_formula_unit": {"antipolar orthorhombic (Pbca)": {"r²SCAN+rVV10": 38.0, "r²SCAN": 53.0, "PBEsol": 49.3, "LDA": 39.3, "HSE06": 50.0, "methods_agree_on_the_sign": "yes"}, "tetragonal (P4₂/nmc)": {"r²SCAN+rVV10": -44.6, "r²SCAN": -40.0, "PBEsol": -27.0, "LDA": -33.1, "HSE06": -42.9, "methods_agree_on_the_sign": "yes"}}, "lowest_of_these": {"r²SCAN+rVV10": "tetragonal", "r²SCAN": "tetragonal", "PBEsol": "tetragonal", "LDA": "tetragonal", "HSE06": "tetragonal"}, "phases": {"polar orthorhombic (Pca2₁)": {"search": "PET-MAD relaxed 1 start, of which 0 kept this phase, and r²SCAN+rVV10 refined 1.", "not_found": "In r²SCAN+rVV10 it distorted past our own limits for counting it as that phase, or changed its variant. It ended 0.29 Å rms from the pure polar phase, with 4 atoms over 0.7 Å from its sites, and 31% of the way to the Pbcn phase. That end lies at -11.1 meV per formula unit from the monoclinic phase."}, "monoclinic (P2₁/c)": {"search": "PET-MAD relaxed 30 starts, of which 27 kept this phase, and r²SCAN+rVV10 refined 4.", "r²SCAN+rVV10": {"a_b_c_A": [5.167, 5.263, 4.958], "angles_deg": [90.5, 94.9, 91.1], "volume_per_cation_site_A3": 33.58, "by_element": {"Si": {"coordination": 4.8, "bond_A": 1.758, "bader_charge_e": 3.28}, "Hf": {"coordination": 6.6, "bond_A": 2.125, "bader_charge_e": 2.72}, "Zr": {"coordination": 6.6, "bond_A": 2.132, "bader_charge_e": 2.68}, "O": {"coordination": 3.1, "bond_A": 2.084, "bader_charge_e": -1.37}}, "mean_stress_in_the_plane_GPa": -0.9}, "r²SCAN": {"a_b_c_A": [5.198, 5.269, 4.974], "angles_deg": [90.5, 94.8, 91.1]}, "PBEsol": {"a_b_c_A": [5.157, 5.26, 4.948], "angles_deg": [90.5, 94.9, 91.0]}, "LDA": {"a_b_c_A": [5.088, 5.223, 4.903], "angles_deg": [90.5, 95.1, 91.1]}, "gap_eV": {"r²SCAN+rVV10": 4.32, "r²SCAN": 4.32, "PBEsol": 3.78, "LDA": 3.7, "HSE06": 5.46}}, "antipolar orthorhombic (Pbca)": {"search": "PET-MAD relaxed 20 starts, of which 20 kept this phase, and r²SCAN+rVV10 refined 3.", "r²SCAN+rVV10": {"a_b_c_A": [5.258, 5.063, 5.097], "angles_deg": [91.2, 92.1, 92.3], "volume_per_cation_site_A3": 33.87, "by_element": {"Si": {"coordination": 4.3, "bond_A": 1.724, "bader_charge_e": 3.27}, "Hf": {"coordination": 6.6, "bond_A": 2.143, "bader_charge_e": 2.73}, "Zr": {"coordination": 6.7, "bond_A": 2.16, "bader_charge_e": 2.69}, "O": {"coordination": 3.1, "bond_A": 2.098, "bader_charge_e": -1.37}}, "mean_stress_in_the_plane_GPa": 8.3}, "r²SCAN": {"a_b_c_A": [5.273, 5.077, 5.113], "angles_deg": [91.2, 92.2, 92.4]}, "PBEsol": {"a_b_c_A": [5.251, 5.057, 5.088], "angles_deg": [91.2, 92.1, 92.3]}, "LDA": {"a_b_c_A": [5.207, 5.015, 5.044], "angles_deg": [91.3, 92.0, 92.1]}, "gap_eV": {"r²SCAN+rVV10": 4.05, "r²SCAN": 4.05, "PBEsol": 3.54, "LDA": 3.55, "HSE06": 5.19}}, "tetragonal (P4₂/nmc)": {"search": "PET-MAD relaxed 19 starts, of which 19 kept this phase, and r²SCAN+rVV10 refined 3.", "r²SCAN+rVV10": {"a_b_c_A": [5.217, 5.048, 5.136], "angles_deg": [90.9, 92.2, 92.9], "volume_per_cation_site_A3": 33.74, "by_element": {"Si": {"coordination": 4.0, "bond_A": 1.665, "bader_charge_e": 3.31}, "Hf": {"coordination": 6.2, "bond_A": 2.113, "bader_charge_e": 2.73}, "Zr": {"coordination": 6.6, "bond_A": 2.149, "bader_charge_e": 2.7}, "O": {"coordination": 3.0, "bond_A": 2.071, "bader_charge_e": -1.38}}, "mean_stress_in_the_plane_GPa": 2.3, "rms_shift_from_the_pure_phase_A": 0.32, "share_of_Hf_and_Zr_with_eight_bonds_of_those_that_vacancies_allow": 0.3}, "r²SCAN": {"a_b_c_A": [5.236, 5.059, 5.149], "angles_deg": [90.9, 92.3, 93.0]}, "PBEsol": {"a_b_c_A": [5.201, 5.042, 5.132], "angles_deg": [90.9, 92.2, 93.0]}, "LDA": {"a_b_c_A": [5.147, 5.004, 5.091], "angles_deg": [90.9, 92.1, 93.0]}, "gap_eV": {"r²SCAN+rVV10": 4.62, "r²SCAN": 4.62, "PBEsol": 4.11, "LDA": 4.12, "HSE06": 5.79}}, "best-oriented polar": {"search": "PET-MAD relaxed 2 starts, of which 0 kept this phase, and r²SCAN+rVV10 refined 1.", "not_found": "In r²SCAN+rVV10 it distorted past our own limits for counting it as that phase. It ended 0.29 Å rms from the pure polar phase, with 4 atoms over 0.7 Å from its sites, and 31% of the way to the Pbcn phase. That end lies at -11.1 meV per formula unit from the monoclinic phase."}, "non-polar orthorhombic (Pbcn)": {"not_found": "It wasn't found without stress, so it wasn't tried as a film."}}, "r²SCAN+rVV10_structure_of_the_polar_start's_end": {"cell_A": [[10.575, -0.077, -0.167], [-0.225, 10.17, -0.167], [-0.225, -0.077, 10.119]], "fractional_positions": {"Si": "0.0557 0.9570 0.9756; 0.2246 0.4834 0.2585", "Hf": "0.0111 0.0196 0.5121; 0.9874 0.2484 0.7720; 0.0090 0.5115 0.4886; 0.9879 0.7782 0.2704; 0.2605 0.2452 0.5046; 0.2542 0.7306 0.4800; 0.4823 0.2504 0.2553; 0.4807 0.2559 0.7635; 0.5320 0.5143 0.9994; 0.5077 0.5071 0.4941; 0.4874 0.7644 0.2631; 0.7317 0.0034 0.7574; 0.7608 0.2450 0.9979; 0.7656 0.2416 0.5076; 0.7787 0.7497 0.0024", "Zr": "0.9821 0.2389 0.2470; 0.0258 0.5121 0.0142; 0.9850 0.7390 0.7442; 0.2311 0.0141 0.2472; 0.2415 0.9964 0.7485; 0.2589 0.2483 0.0109; 0.2252 0.5041 0.7410; 0.2834 0.7245 0.0039; 0.5067 0.0122 0.9974; 0.5111 0.0155 0.5040; 0.4821 0.7385 0.7416; 0.7315 0.0191 0.2413; 0.7373 0.4934 0.2639; 0.7337 0.5102 0.7452; 0.7539 0.7482 0.4952", "O": "0.1436 0.1630 0.1469; 0.1085 0.1431 0.3889; 0.1455 0.1395 0.6412; 0.0856 0.0993 0.9006; 0.0771 0.4122 0.1888; 0.1831 0.4107 0.4117; 0.0659 0.3980 0.6513; 0.1613 0.3737 0.8952; 0.2026 0.5868 0.1228; 0.1028 0.6374 0.3612; 0.1305 0.6425 0.6180; 0.1181 0.6326 0.8767; 0.0664 0.9211 0.1353; 0.1495 0.8875 0.3892; 0.0693 0.9024 0.6674; 0.1819 0.8848 0.9188; 0.3839 0.1164 0.1312; 0.3556 0.1058 0.3840; 0.3910 0.1129 0.6339; 0.3477 0.1157 0.8831; 0.3159 0.3657 0.1887; 0.4257 0.3365 0.4315; 0.3184 0.3469 0.6762; 0.4257 0.3480 0.9367; 0.4433 0.6519 0.1038; 0.3407 0.5928 0.3458; 0.3770 0.6070 0.6060; 0.3689 0.5971 0.8655; 0.3164 0.8510 0.1707; 0.4093 0.8442 0.4255; 0.3125 0.8401 0.6580; 0.4233 0.8510 0.9044; 0.6292 0.1536 0.1239; 0.6094 0.1447 0.3749; 0.6439 0.1361 0.6248; 0.5989 0.1362 0.8722; 0.5673 0.4073 0.1766; 0.6722 0.4043 0.4341; 0.5618 0.4091 0.6709; 0.6729 0.4005 0.9095; 0.6892 0.6145 0.1119; 0.6016 0.6369 0.3672; 0.6306 0.6411 0.6190; 0.6173 0.6499 0.8717; 0.5668 0.9107 0.1646; 0.6566 0.8975 0.4095; 0.5661 0.9025 0.6688; 0.6832 0.9117 0.9307; 0.8716 0.1189 0.1264; 0.8603 0.1115 0.3797; 0.8943 0.1176 0.6275; 0.8416 0.1364 0.8602; 0.8304 0.3620 0.1605; 0.9128 0.3555 0.4099; 0.8223 0.3483 0.6771; 0.9264 0.3553 0.9300; 0.9447 0.6585 0.1107; 0.8598 0.6258 0.3652; 0.8829 0.6073 0.6153; 0.8650 0.6192 0.8709; 0.8186 0.8523 0.1827; 0.9127 0.8597 0.4358; 0.8154 0.8425 0.6766; 0.9364 0.8683 0.9134"}}, "notes_on_the_results": {"doubts": ["The cell that is listed as tetragonal is so only on average. It has distorted with the cell's own period, and only 30% of the Hf and Zr that could have eight bonds keep them. An undistorted tetragonal phase would lie higher."]}, "run_times": ["one phase's search with PET-MAD, and its r²SCAN+rVV10 relaxations in our DFT code, 5 runs (96 atoms): 204 to 823 s each on 4 vCPUs (AMD EPYC).", "one phase's search with PET-MAD, and its r²SCAN+rVV10 relaxations in our DFT code, 5 runs (96 atoms): 282 to 672 s each on 8 vCPUs (AMD EPYC).", "tighter r²SCAN+rVV10 relaxations of the phases in our DFT code, 4 runs (96 atoms): 55 to 140 s each on 8 vCPUs (AMD EPYC, Intel Xeon).", "one phase's r²SCAN+rVV10 relaxations in our DFT code as a clamped film, with starts and steps from PET-MAD, 5 runs (96 atoms): 157 to 1,101 s each on 8 vCPUs (Intel Xeon).", "r²SCAN+rVV10 single points in our DFT code, with a search for lower electronic states and Bader charges (96 atoms): 1,520 s on 8 vCPUs (Intel Xeon).", "the phases, bands and saddle relaxed again in r²SCAN, in our DFT code, with steps from PET-MAD (96 atoms): 224 s on 8 vCPUs (Intel Xeon).", "tighter r²SCAN relaxations of the phases in our DFT code (96 atoms): 282 s on 8 vCPUs (Intel Xeon).", "r²SCAN single points in our DFT code, with a search for lower electronic states (96 atoms): 318 s on 8 vCPUs (Intel Xeon).", "the phases, bands and saddle relaxed again in PBEsol, in our DFT code, with steps from PET-MAD (96 atoms): 184 s on 8 vCPUs (Intel Xeon).", "tighter PBEsol relaxations of the phases in our DFT code (96 atoms): 321 s on 8 vCPUs (Intel Xeon).", "PBEsol single points in our DFT code, with a search for lower electronic states (96 atoms): 112 s on 8 vCPUs (Intel Xeon).", "the phases, bands and saddle relaxed again in LDA, in our DFT code, with steps from PET-MAD (96 atoms): 547 s on 8 vCPUs (Intel Xeon).", "tighter LDA relaxations of the phases in our DFT code (96 atoms): 143 s on 8 vCPUs (Intel Xeon).", "LDA single points in our DFT code, with a search for lower electronic states (96 atoms): 80 s on 8 vCPUs (Intel Xeon).", "HSE06 single points in our DFT code, with a search for lower electronic states (96 atoms): 1,101 s on 16 vCPUs (Intel Xeon)."]}